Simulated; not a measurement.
{"material": "amorphous Hf₇₉La₂₁ oxide", "nominal_atomic_percent": {"Hf": 27.29, "La": 7.25, "O": 65.46}, "how_its_cells_were_made": "The learned potential PET-MAD-S 1.6 cooled 6 melts of about 100 atoms (starting temperature 4300 to 4500 K) at 94 to 99 K/ps, with its pressure corrected to DFT's, to 45% of their starting temperature, and then to 300 K in a few ps. VASP, in r²SCAN+rVV10 without spin, then relaxed each glass's atoms and volume at 0 K. Springs kept the hot anions from pairing. So fast a quench leaves more disorder than a real glass has, and the composition may really crystallise or unmix.", "cells": 6, "density": {"method": "The volume that VASP's r²SCAN+rVV10 gave after the learned potential's quench.", "known_error": "It was 4% from the measured density (root mean square) in 45 oxide glasses and dense films.", "g_per_cm3": 8.7}, "thermal_conductivity": {"method": "Calculated by the harmonic theory of Allen and Feldman, in r²SCAN+rVV10 without spin, by our plane-wave PAW DFT code. That relaxed each cell's atoms again at its volume, to 0.003 eV/Å, and found its force constants by perturbation theory, at 500 eV and Γ. They were interpolated to 4×4×4 wavevectors, with the long-ranged forces of the Born charges. A mode's diffusivity sums its couplings to the others by the heat flux, and we gave that sum's delta function a Gaussian's standard deviation of 0.99 to 1.1 meV, which is four spacings of the lower half of the modes. The modes have Bose–Einstein statistics, and the structure is frozen at every temperature. Anharmonicity, the long free paths of sound waves, any electrons' heat and a film's interfaces are left out.", "known_error": "It usually reads low, and it failed its check on films. For about 55 bulk oxide glasses at room temperature, it gave a median 0.8 of the measured value, and 0.65 to 1.1 for eight in ten. About a quarter of those were measured as diffusivities, which we multiplied by our own heat capacities. For 19 oxide and nitride films the median was 0.8 too, but that range was 0.5 to 1.6, and it predicted the changes between one laboratory's films no better than assuming none. In–Zn and In–Ga–Zn oxides read 0.45 to 0.75, and no oxide of Hf or Zr could be checked. Other temperatures are nearly unchecked, and the cold values can be much lower still, as Si₃N₄'s was at 100 K.", "numerical_tests": "In tests on three to fourteen oxide cells each, other k-points, a higher cutoff or HSE06 moved the value at 300 K by under 2%. Twice the atoms moved Al₂O₃'s by 2%, and SiO₂'s by −1 ± 8%. VASP's force constants, with our own sum, agreed within 3% in two cells.", "at_300_k_w_per_m_k": 0.798, "its_standard_error_over_the_cells": 0.02, "by_cell_at_300_k_w_per_m_k": {"1": 0.764, "2": 0.778, "3": 0.865, "4": 0.835, "5": 0.776, "6": 0.773}, "thermal_diffusivity_at_300_k_mm2_per_s": 0.328, "by_temperature_w_per_m_k": {"100 K": 0.411, "150 K": 0.557, "200 K": 0.666, "250 K": 0.744, "300 K": 0.798, "400 K": 0.866, "500 K": 0.903, "600 K": 0.925}}, "minimum_thermal_conductivity": {"method": "Cahill and Pohl's formula, for comparison, with the speeds of sound from Voigt's averages of VASP's r²SCAN+rVV10 elastic constants. For those a learned potential proposed how the ions follow a strain.", "known_error": "For about 75 oxides and nitrides, the value at 300 K was a median 1.0 times the measured one, and 0.7 to 1.6 for eight in ten. Such cells' Young's moduli average about a fifth under the measured ones, so the speeds are probably a tenth low.", "longitudinal_and_transverse_speeds_km_per_s": [4.53, 2.42], "at_300_k_w_per_m_k": 0.85, "at_high_temperature_w_per_m_k": 0.93}, "thermodynamics": {"method": "Our harmonic sums over the same r²SCAN+rVV10 modes of our DFT code, at constant volume.", "known_error": "They weren't checked against measurements. They leave out anharmonicity, expansion, the glass transition and the configurational entropy.", "heat_capacity_j_per_g_k": {"100 K": 0.124, "150 K": 0.181, "200 K": 0.224, "250 K": 0.256, "300 K": 0.28, "400 K": 0.309, "500 K": 0.325, "600 K": 0.335}, "vibrational_entropy_at_300_k_j_per_k_and_mole_of_atoms": 21.6, "zero_point_energy_mev_per_atom": 63.9}, "vibrations": {"method": "Our sums over the same harmonic r²SCAN+rVV10 modes and Allen–Feldman diffusivities of our DFT code, with the cells pooled. A participation ratio is 1 where all atoms share a mode's energy equally.", "known_error": "They weren't checked against measurements. In four cells of various glasses, VASP's wavenumbers agreed within about 5 cm⁻¹ (root mean square). So small a cell describes the lowest band poorly, and overstates a localised mode's participation ratio.", "columns": ["per cent of the modes", "their mean diffusivity in mm²/s", "per cent of the conductivity at 300 K", "their mean participation ratio at Γ", "per cent of the infrared intensity at Γ, by the Born charges of every cell"], "by_wavenumber_per_cm": {"0 to 50": [2.2, 0.724, 6.3, 0.18, 0.2], "50 to 100": [9.3, 0.451, 16.3, 0.25, 1.2], "100 to 150": [11.3, 0.387, 16.8, 0.28, 2.1], "150 to 200": [9.6, 0.322, 11.4, 0.33, 3.8], "200 to 250": [8.3, 0.237, 7.0, 0.35, 7.1], "250 to 300": [6.6, 0.254, 5.7, 0.31, 12.8], "300 to 350": [6.9, 0.29, 6.4, 0.31, 16.4], "350 to 400": [6.8, 0.305, 6.2, 0.32, 15.5], "400 to 450": [6.9, 0.314, 6.1, 0.31, 11.8], "450 to 500": [6.6, 0.3, 5.2, 0.31, 8.5], "500 to 550": [6.5, 0.285, 4.4, 0.28, 6.9], "550 to 600": [5.7, 0.284, 3.5, 0.28, 6.2], "600 to 650": [3.9, 0.265, 2.0, 0.27, 2.9], "650 to 700": [3.1, 0.256, 1.4, 0.24, 1.0], "700 to 750": [3.2, 0.187, 0.9, 0.19, 1.4], "750 to 800": [1.9, 0.099, 0.3, 0.1, 1.1], "800 to 850": [1.0, 0.069, 0.1, 0.06, 1.0], "850 to 900": [0.1, 0.117, 0.0, 0.02, 0.1]}}, "dielectric_response": {"method": "Perturbation theory in r²SCAN+rVV10 by our DFT code, on a shifted 2×2×2 mesh, with the ions' part from the harmonic modes at Γ. One soft mode can dominate that part in a cell, so these are medians over every cell.", "known_error": "These weren't themselves checked against measurements. In 356 oxide cells both constants were a median 2% above those of a method in VASP, whose static constant erred by about 25% against measured oxides. That one was 1.6 to 1.8 times too high for five of nine films with much La or Zr, and only 0.4 to 0.6 of the four highest measured constants, those of Nb₂O₅, SrTa₂O₆, LaLuO₃ and a bismuth borate.", "electronic_dielectric_constant": 4.29, "static_dielectric_constant": 20.4, "mean_born_charges_e": {"Hf": 4.88, "La": 4.28, "O": -2.51}}, "run_times": ["r²SCAN+rVV10 relaxation, perturbation theory with a field and Allen–Feldman sums in our DFT code, 6 runs (96 to 104 atoms): 727 to 1,147 s each on 16 vCPUs (AMD EPYC)."]}